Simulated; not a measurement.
{"series": "MoCl4* + Si* → MoCl3* + SiCl* on Mo₃Si(110)", "what_changes": "the layer that covers the face", "about": "These values are gathered from the members' own records, and the series may have further members that aren't given here. A pair of members is compared in the methods that have both. The methods disagree on it if two put it in opposite orders, each by more than any stated margin, and it's otherwise too close to tell if one is within that margin. Signs are counted likewise. A percentage is null where the mean size is within the margin. Agreement between methods doesn't show that they're right.", "quantities": [{"quantity": "the top above the reactants, in eV", "methods_and_checks": ["Plane-wave PAW DFT. rev-vdW-DF2 made the structures and vibrations, from starts that learned potentials proposed, and r²SCAN+rVV10, optB88-vdW and RPBE are single points on those structures. optB88-vdW is close kin to rev-vdW-DF2, so their agreement shows little. RPBE has no dispersion, so it binds large fragments too weakly, to the slab and to each other. A star marks what is adsorbed. Energies are electronic, with no zero-point energy unless they say so. PET-MAD ran with D3 dispersion. A covered cell keeps its whole layer, and no barrier to getting through that is counted. Against 15 barriers of small molecules on Ru, Rh, Ir and NiAl, derived from measurements (three are those of functionals that match molecular beams, one of them RPBE), the mean absolute error was 0.41 eV (46% of the mean size) in rev-vdW-DF2, 0.50 (55%) in r²SCAN+rVV10, 0.35 (39%) in optB88-vdW and 0.16 (18%) in RPBE. On average rev-vdW-DF2 put the 7 from the gas 0.56 eV (77%) too low, the 5 splittings on the surface 0.29 eV (31%) too low and the 3 recombinations 0.28 eV (22%) too high. In rev-vdW-DF2, 29 differences between them of over 0.2 eV (0.87 on average) were 58% off, and 86% had the right sign. So rev-vdW-DF2 missed our pass mark (0.2 eV and 25%, with differences under 50% off and 85% right in sign). RPBE met it. Trends between faces are barely tested. No measured case had a halogen, a precursor or a large ligand, or was on Mo or a silicide. That check is of clean faces. Among spectators only two values were checked, water's binding among O on Ru and CO's barrier to burning among O on Rh (with 0.44 of a layer, against the measured 0.5), and the mean absolute error was 0.18 eV (20% of the mean size) in rev-vdW-DF2, 0.33 (37%) in r²SCAN+rVV10, 0.18 (21%) in optB88-vdW and 0.27 (30%) in RPBE. These are too few for a pass."], "members": [{"member": "none", "rev-vdW-DF2": 0.56, "r²SCAN+rVV10": 0.62, "optB88-vdW": 0.57, "RPBE": 0.41}, {"member": "Si*, 12 in the cell, or 8.9 a nm²", "note": "Its own record lists doubts.", "rev-vdW-DF2": 0.61, "r²SCAN+rVV10": 0.77, "optB88-vdW": 0.54, "RPBE": 0.62}], "agreement": {"margin": 0.05, "all methods but RPBE": {"on_each_member's_sign": {"agree": 2, "disagree": 0}, "on_each_pair's_order": {"agree": 0, "disagree": 0, "too_close_to_tell": 1}}, "all methods": {"on_each_member's_sign": {"agree": 2, "disagree": 0}, "on_each_pair's_order": {"agree": 0, "disagree": 0, "too_close_to_tell": 1}}, "r²SCAN+rVV10 against rev-vdW-DF2": {"on_each_member's_sign": {"agree": 2, "disagree": 0}, "on_each_pair's_order": {"agree": 0, "disagree": 0, "too_close_to_tell": 1}, "mean_difference": 0.11, "mean_absolute_difference_as_percent_of_the_mean_size": 18.8, "mean_absolute_difference_in_changes_between_members_as_percent_of_their_mean_size": null}, "optB88-vdW against rev-vdW-DF2": {"on_each_member's_sign": {"agree": 2, "disagree": 0}, "on_each_pair's_order": {"agree": 0, "disagree": 0, "too_close_to_tell": 1}, "mean_difference": -0.03, "mean_absolute_difference_as_percent_of_the_mean_size": 6.8, "mean_absolute_difference_in_changes_between_members_as_percent_of_their_mean_size": null}, "RPBE against rev-vdW-DF2": {"on_each_member's_sign": {"agree": 2, "disagree": 0}, "on_each_pair's_order": {"agree": 0, "disagree": 0, "too_close_to_tell": 1}, "mean_difference": -0.07, "mean_absolute_difference_as_percent_of_the_mean_size": 13.7, "mean_absolute_difference_in_changes_between_members_as_percent_of_their_mean_size": null}}}]}